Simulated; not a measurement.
{"formula": "BaLaSi2", "space_group": "Cmcm", "property": "electron–phonon coupling and superconductivity", "method": {"name": "An attempt at harmonic phonons and their coupling to the electrons by linear response in r²SCAN, without spin–orbit coupling, and then at the isotropic Eliashberg equations, with an assumed μ* of 0.13, the conventional value (arXiv:cond-mat/9604124), which we take at the phonons' root mean square energy", "program": "dft", "known_error": "In our tests on 39 superconductors it gave 0.3 to 5.5 times the measured transition temperature, and typically 1.3 times, on 20 its λ was typically 1.5 times the value inferred from experiment, and a few metals that hardly superconduct, or don't, got transitions of up to 12 K."}, "caution": "Some of these results are doubtful; see the notes after them.", "structure": {"cell": {"a": 4.662, "b": 15.072, "c": 6.759}, "sites": [["Ba", "4c", 0, 0.2216, 0.25], ["La", "4c", 0, 0.9518, 0.25], ["Si", "8f", 0, 0.4258, 0.5692]], "relaxed_in": "r²SCAN", "starting_structure": "a calculated one from the Materials Project"}, "values": {"electron_phonon_coupling_lambda": null, "superconducting_temperature_K": null}, "ground_state": {"method": "r²SCAN", "program": "dft", "energy_above_hull_meV_per_atom": 0, "magnetic_order": "antiferromagnetic"}, "notes_on_the_results": {"notes": ["No value is given. The ground state has moments, which a run in PBEsol didn't keep, and this calculation is of the crystal without them.", "The run for the linear response has 3.3 times as many states at the Fermi level as the ground state's, so its coupling could be that of another state. Relaxed again, its volume is 1.4% smaller. The run's numbers follow all the same. They may be far off.", "The DFT code relaxed the crystal again in r²SCAN, where its volume is 1.4% smaller. Linear response gave its harmonic phonons and their coupling to the electrons, on a mesh that stands for a supercell 12 Å wide. The electrons' smearing of 0.4 eV, with which the phonons were calculated, can hide a weak charge-density wave. For the sums over the Fermi surface, the phonons and their coupling were interpolated onto a much denser mesh.", "Coupling: λ = 0.34, with 0.64 states per eV per atom at r²SCAN's Fermi level. The phonons that couple have a logarithmic mean of 11.6 meV and a root mean square of 16.7 meV, so λ⟨ω²⟩ = 94 meV². That product goes inversely as the mass of the atoms that move, so it weighs light atoms most, and compares the strength of scattering only between crystals of like masses. The highest phonon is 44.4 meV.", "Phonons under 10.0 meV give half of λ. By wavevector, the 43% of the zone that couples most strongly gives half. The three lowest of the 24 branches give 33%. By the atoms that move, Ba gives 0.16, La gives 0.08 and Si gives 0.10.", "Transition: the isotropic Eliashberg equations give none down to 0.1 K with an assumed repulsion of μ* = 0.13, and 0.16 K with 0.10.", "The coupling makes the electrons 1 + λ = 1.34 times as heavy, and with that their heat capacity over the temperature is γ = 8.12 mJ/(mol K²) per formula unit. The bands alone give a plasma energy of E = 2.7 eV and a Fermi speed of v = 0.35 × 10⁶ m/s, in the mean over directions. With no isotropic transition, no gap, penetration depth or coherence length is given.", "With an eighth of the points on the mesh for the Fermi surface, λ comes out within 1%. The full mesh's density of states is within 3% of the converged one. The phonons' own mesh wasn't refined. At q = (0, 0, 0.5), q = (0, 1, 0), q = (0.5, 0.5, 0) and q = (0.5, 0.5, 0.5) in the reciprocal axes of the cell that is given, where a distortion would double the primitive cell, the phonons are merely interpolated, so an instability there could be missed.", "The remaining notes are on the crystal's structure and ground state.", "Only some starts reach its moments, and DFT often gives such a metal moments that the real one lacks, so this one's may not be real."]}, "run_times": {"this_property": ["r²SCAN single point, 2 runs (8 atoms): 9 s (48 k-points) and 15 s (384 k-points) on 4 vCPUs (Intel Xeon).", "r²SCAN relaxation (8 atoms, 162 k-points, 5 steps): 37 s on 4 vCPUs (Intel Xeon Platinum 8375C).", "r²SCAN DFPT electron–phonon coupling with its ground state, Boltzmann resistivity and Eliashberg equations (8 atoms, 162 k-points, 6-point q-mesh, 3,072-point fine k- and q-mesh): 75 min on 60 vCPUs (Intel Xeon).", "Together these used 75 vCPU-hours."]}}